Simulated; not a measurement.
{"formula": "C2H2BrN3", "space_group": "Pbca", "property": "refractive index and optical absorption", "method": {"name": "r²SCAN+rVV10 by independent particles, moved to HSE06's gap, without excitons, local fields, phonons or spin–orbit coupling", "program": "dft", "known_error": "In our tests on three crystals of molecules or rare-gas atoms the refractive index was 6 to 9% too high, partly because their relaxed cells are denser than the measured ones."}, "notes": ["Local fields, which are strong in a molecule or a molecular ion, would lower the index most along its bonds, and can halve the birefringence.", "The onsets rest on HSE06's gap, which is too narrow in such crystals, and leave out excitons, which lower a real edge and so take back much of that error, or reverse it. In our two tests, that gap lay 0.3 and 0.4 eV above the measured edge of absorption.", "The remaining notes are on the crystal's structure and ground state.", "In a crystal of molecules, the gap in r²SCAN+rVV10 was typically 35 to 45% narrower than by G₀W₀ in our tests."], "structure": {"cell": {"a": 7.872, "b": 9.873, "c": 10.443}, "sites": [["C", "8c", 0.1398, 0.1027, 0.3858], ["C", "8c", 0.2206, 0.5471, 0.5478], ["H", "8c", 0.1503, 0.5469, 0.6365], ["H", "8c", 0.2446, 0.1667, 1.0025], ["N", "8c", 0.1422, 0.5306, 0.8788], ["N", "8c", 0.2221, 0.1565, 0.4871], ["N", "8c", 0.2335, 0.564, 0.9843], ["Br", "8c", 0.0312, 0.2107, 0.2643]], "relaxed_in": "r²SCAN+rVV10", "starting_structure": "a measured one from the Crystallography Open Database"}, "values": {"refractive_index_at_long_wavelengths": 1.74, "electronic_permittivity": 3.02, "refractive_index_at_589_nm": 1.76, "refractive_index_at_589_nm_by_polarisation": {"along a": 1.64, "along b": 1.86, "along c": 1.78}, "birefringence_at_long_wavelengths": 0.207, "birefringence_at_589_nm": 0.222, "abbe_number": 41, "onset_of_direct_absorption_at_1_per_μm_eV": 5.94, "onset_above_band_gap_eV": 0.04, "onset_of_direct_absorption_at_10_per_μm_eV": 6.14, "direct_absorption_at_589_nm_per_μm": 0, "efficiency_of_an_ideal_solar_cell_0.5_μm_thick_by_direct_absorption_percent": 0.0}, "ground_state": {"method": "r²SCAN+rVV10", "program": "dft", "energy_above_hull_meV_per_atom": 294, "magnetic_order": "none"}, "notes_on_the_results": {"notes": ["Every transition is moved up by 0.99 eV, which makes the least direct gap 5.90 eV, as in HSE06. That is also its band gap.", "The transition across r²SCAN+rVV10's least direct gap, at Γ, is weak: its Kane energy 2|p|²/m is 0.29 eV, as a mean over polarisations (0.00 along a, 0.00 along b and 0.88 along c). The first transition at that point whose mean Kane energy is 1 eV or more lies 0.24 eV higher.", "Some polarisation reaches 1 per μm at 5.90 eV, and at 6.09 eV all of them do, a spread of 0.19 eV. By axis, it is first reached at 6.09 eV along a, 6.09 eV along b and 5.90 eV along c.", "Up to 13 eV, the mean ε₂, smoothed by 0.1 eV, has peaks of 2.0 at 6.3 eV, 5.3 at 7.5 eV, 1.9 at 9.9 eV and 6.9 at 11.3 eV.", "The remaining notes are on the crystal's structure and ground state.", "Its volume ends 6% smaller than in the measured structure from which it began. The calculation leaves out thermal and zero-point expansion."]}, "run_times": {"this_property": ["HSE06 single point with band energies (64 atoms, 8 k-points, bands at 4 k-points): 32 s on 32 vCPUs (Intel Xeon).", "r²SCAN+rVV10 single point with independent-particle optics (64 atoms, 24 k-points, 12-point k-mesh for the optics, 307 bands, k·p interpolation between the k-points): 68 s on 16 vCPUs (Intel Xeon).", "r²SCAN+rVV10 single point with independent-particle optics (64 atoms, 24 k-points, 1 k-point for the optics, 115 empty bands): 60 s on 16 vCPUs (Intel Xeon).", "Together these used 51 vCPU-minutes."]}}